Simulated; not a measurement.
{"formula": "KTbIn2Cl6", "space_group": "R3", "property": "orbital make-up of the electronic states", "method": {"name": "r²SCAN+rVV10, with Löwdin's projections of the states", "program": "our DFT code", "known_error": "In our tests on 61 crystals, our DFT code and VASP agreed within 0.05 eV on a centre and 1 point on a share nine times in ten, but another choice of orbitals often changes a share by 10 to 60% of itself, and typically moves a centre by 0.1 eV, or by 0.3 for an early metal's d and 0.7 for a metal's p."}, "notes": ["Our DFT code projects the states on free atoms' orbitals, made orthogonal by Löwdin's method, and our own script averages over energy, so counts and shares are approximate.", "A shell's centre is the mean energy of the middle 80% of its filled states, over all its element's atoms, and its marks are the means around their 10% and 90% points. Its count includes its share of the bonds, so a formally empty shell has one too.", "Energies are from the valence-band top, and states are counted down to −17 eV. A shell may have gaps between its marks, so its centre is a mean and needn't be a level. Weight in a distant band can pull a mark far out, and the centre too.", "The shares of the highest filled and the lowest empty state are means over any states that are degenerate with them. Those within 0.3 eV can differ, since a flatter band nearby can outweigh that state.", "The rest of the states lies in shells that aren't named, such as most elements' outer s, or in no orbital, as between the atoms. Most metals' empty p shells aren't projected on, so their neighbours' counts and shares take in part of that weight.", "The d shell of Tb is wide enough to take in part of the neighbours' states, so its weight in the filled states can be too high.", "These states are calculated without spin–orbit coupling, which would split In 5p.", "The remaining notes are on the crystal's structure and ground state.", "Tb is calculated as trivalent, with its 4f electrons held in the core, so their moment and levels are left out. Its PAW file is pslibrary's, regenerated with an added f projector that was set by agreement with VASP.", "The gap in r²SCAN+rVV10 is usually too narrow, but the 4f levels that are left out, above all Pr's and Tb's, can really lie inside a wide gap, and make the real one narrower still."], "caution": "The crystal's structure or ground state is in some doubt; see the notes after the results.", "structure": {"cell": {"a": 7.857, "c": 17.252}, "sites": [["K", "3a", 0, 0, 0], ["Tb", "3a", 0, 0, 0.4839], ["In", "3a", 0, 0, 0.2522], ["In", "3a", 0, 0, 0.7622], ["Cl", "9b", 0.0159, 0.417, 0.2264], ["Cl", "9b", 0.0825, 0.6828, 0.0504]], "relaxed_in": "r²SCAN+rVV10", "starting_structure": "a calculated one from the Alexandria database"}, "values": {"filled_shells": {"K 3p": {"electrons_per_atom": 6.0, "centre_eV": -12.32, "lower_mark_eV": -12.4, "upper_mark_eV": -12.3}, "Tb 5d": {"electrons_per_atom": 1.7, "centre_eV": null, "lower_mark_eV": null, "upper_mark_eV": -2.0}, "In 5s": {"electrons_per_atom": 1.9, "centre_eV": -1.84, "lower_mark_eV": -4.3, "upper_mark_eV": -0.2}, "In 5p": {"electrons_per_atom": 0.7, "centre_eV": null, "lower_mark_eV": null, "upper_mark_eV": -1.4}, "Cl 3p": {"electrons_per_atom": 5.5, "centre_eV": -2.43, "lower_mark_eV": -3.6, "upper_mark_eV": -1.5}}, "shares_within_0.3_eV_of_the_valence_band_top_percent": {"In 5s": 54, "Cl 3p": 40, "In 5p": 4, "Tb 5d": 1, "the rest": 1}, "shares_within_0.3_eV_of_the_conduction_band_bottom_percent": {"In 5p": 68, "Tb 5d": 13, "Cl 3p": 6, "In 5s": 1, "the rest": 12}, "shares_of_the_highest_filled_state_percent": {"In 5s": 51, "Cl 3p": 42, "In 5p": 5, "Tb 5d": 1, "the rest": 1}, "shares_of_the_lowest_empty_state_percent": {"In 5p": 69, "Tb 5d": 9, "Cl 3p": 5, "the rest": 17}}, "ground_state": {"method": "r²SCAN+rVV10", "program": "our DFT code", "energy_above_hull_meV_per_atom": 57, "magnetic_order_without_4f_moments": "none"}, "notes_on_the_results": {"notes": ["Part of Tb 5d lies far down, among the s bands, which pull its lower mark down to −14.6 eV, and can pull its centre too, which comes out at −4.56 eV, so neither is given as a value.", "Part of In 5p lies far down, among the s bands, which pull its lower mark down to −14.6 eV, and can pull its centre too, which comes out at −4.61 eV, so neither is given as a value.", "The highest energy at which K 3p holds most of the states is −12.26 eV, and the next band begins 7.80 eV above that.", "The remaining notes are on the crystal's structure and ground state.", "The crystal's relaxation moved far from the starting structure."]}, "run_times": {"this_property": ["Our DFT code, r²SCAN+rVV10 single point with density of states (10 atoms, 4×4×4 k-mesh, 9×9×9 k-mesh for the density of states): 31 s on 16 vCPUs (Intel Xeon)."]}}